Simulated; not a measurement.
{"formula": "PtSnSe4", "space_group": "P2/m", "property": "electronic permittivity and Born charges", "method": {"name": "HSE06 perturbation theory, with the ions held, on the structure from r²SCAN+rVV10", "program": "dft", "known_error": "In our tests of HSE06 on 19 crystals without moments, the electronic permittivity was typically 2% from the measured one, and at worst 35% too low."}, "notes": ["The indices and the reflectance, at normal incidence, hold well below the gap and above the vibrations, and the polarisability is by Clausius and Mossotti's relation. A single permittivity is a mean over directions, and the single index and the reflectance follow from the mean electronic permittivity. The principal indices are listed lowest first, and the birefringence is their spread.", "Tensors have x along a and y in the plane of a and b, and a Born tensor is that of the atom at its site's listed position, with a row for each direction of the field. An element's sites are numbered in the structure's order.", "The structure's stability wasn't tested in HSE06.", "The values leave out spin–orbit coupling."], "caution": "Some of these results are doubtful; see the notes after them.", "structure": {"cell": {"a": 6.519, "b": 3.78, "c": 5.784, "beta": 91.2}, "sites": [["Pt", "1a", 0, 0, 0], ["Sn", "1e", 0.5, 0.5, 0], ["Se", "2m", 0.3171, 0, 0.2601], ["Se", "2n", 0.1432, 0.5, 0.763]], "relaxed_in": "r²SCAN+rVV10", "starting_structure": "a calculated one from the Open Quantum Materials Database"}, "values": {"electronic_permittivity": 11.9, "refractive_index": 3.45, "principal_refractive_indices": [3.017, 3.568, 3.73], "birefringence": 0.713, "reflectance_below_the_gap": 0.303, "electronic_polarisability_Å3_per_formula_unit": 26.7, "electronic_permittivity_tensor": [[12.7, 0, 0.27], [0, 13.9, 0], [0.27, 0, 9.12]], "born_charges_e": [{"site": "Pt", "mean": 0.82, "tensor": [[0.21, 0, 0.15], [0, 2.51, 0], [0.15, 0, -0.26]]}, {"site": "Sn", "mean": 4.25, "tensor": [[6.1, 0, -1.16], [0, 5.12, 0], [-0.5, 0, 1.53]]}, {"site": "Se1", "mean": -1.74, "tensor": [[-2.59, 0, -0.02], [0, -1.75, 0], [-0.06, 0, -0.88]]}, {"site": "Se2", "mean": -0.8, "tensor": [[-0.56, 0, 0.53], [0, -2.07, 0], [0.23, 0, 0.24]]}]}, "ground_state": {"method": "r²SCAN+rVV10", "program": "dft", "energy_above_hull_meV_per_atom": 13, "magnetic_order": "none"}, "notes_on_the_results": {"notes": ["Light that passes straight through the layers has indices of 3.564 and 3.730, which differ by 0.166.", "Where the gap without exact exchange is narrow or closed, as it is here, HSE06's electronic permittivity can be far off.", "The remaining notes are on the crystal's structure and ground state.", "The crystal's relaxation moved far from the starting structure.", "The crystal lies 13 meV per atom above another structure of this formula, one from our own calculations in space group P-1.", "At its size, the gap in r²SCAN+rVV10 is typically 20 to 40% too narrow, by our tests, and can be under half the real one."]}, "run_times": {"this_property": ["HSE06 single point (6 atoms, 60 k-points): 15 s on 16 vCPUs (Intel Xeon).", "HSE06 DFPT permittivity and Born charges with their ground state (6 atoms, 60 k-points, 360-point k-mesh for the field's response in a reduced basis, 768-point k-mesh for the sum of the electric susceptibility, 16-point k-mesh for the exact exchange in that response): 16 min on 32 vCPUs (Intel Xeon).", "Together these used 8.7 vCPU-hours."]}}